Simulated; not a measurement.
{"formula": "Ba3Cr2NpO9", "space_group": "P-3m1", "property": "magnetic ground state among collinear orders", "method": {"name": "r²SCAN+U (U = 1 eV on Cr)", "program": "dft", "known_error": "On oxides and halides with a U in our tests, it told rightly whether a magnet has a net moment or is an antiferromagnet in 158 of 184, missed measured ordered moments by 0.3 μB on average, and gave an order to 10 of 11 that really have none."}, "notes": ["The moments are spins alone, and a site's is that within a sphere whose radius is about 0.4 of its atom's shortest bond.", "The values with spin–orbit coupling rest on a further run, with no atom moved and the spins started along c. All the others leave it out. A small change in an actinide's spin doesn't show that the coupling matters little.", "A partly filled 5f shell has several states in r²SCAN, and a calculation can end in one that is up to 0.1 eV per atom above the lowest, with another gap and another ranking of the magnetic orders.", "The moments on neptunium are the spins alone, without the orbital moment, which opposes the spin and is usually as large or larger. The real moments on neptunium, and their order, may be quite different, or they may vanish.", "The fillings of the 5f orbitals in these states weren't compared, so some of the difference between them may not be a coupling of the spins.", "r²SCAN puts the filled 5f levels of neptunium too high and the empty ones too low, so the real gap may be much wider than r²SCAN's, as it was by 1.5 to 2 eV in our tests of three dioxides.", "With spin–orbit coupling a gap in r²SCAN+U is usually too narrow, so it needn't be nearer the real one than the gap without."], "caution": "Some of these results are doubtful; see the notes after them.", "structure": {"cell": {"a": 5.751, "c": 7.118}, "sites": [["Ba", "1a", 0, 0, 0], ["Ba", "2d", "1/3", "2/3", 0.3096], ["Cr", "2d", "1/3", "2/3", 0.8477], ["Np", "1b", 0, 0, 0.5], ["O", "3e", 0.5, 0, 0], ["O", "6i", 0.1683, 0.8317, 0.6697]], "relaxed_in": "r²SCAN+U (U = 1 eV on Cr)", "starting_structure": "a calculated one from the Alexandria database"}, "values": {"magnetic_order": "antiferromagnetic", "kind_of_order_is_decided_in_this_method": true, "net_moment_μB_per_formula_unit": 0.0, "site_moments_μB": {"Cr": [2.39, -2.39], "Np": [0.94, -0.94]}, "with_spin_orbit": {"sizes_of_spin_moments_μB": {"Cr": 2.39, "Np": 0.88}}, "without_it_on_the_same_k_points": {"sizes_of_spin_moments_μB": {"Cr": 2.39, "Np": 0.94}}, "list_of_orders": [{"order": "the ground state's order (spins opposed in all of the Cr–Cr pairs at 3.99 Å and all of the Cr–Np pairs at 4.13 Å)", "energy_meV_per_magnetic_atom": -56}, {"order": "spins opposed in all of the Cr–Cr pairs at 3.99 Å and half of the Cr–Np pairs at 4.13 Å", "energy_meV_per_magnetic_atom": -55}, {"order": "spins opposed in all of the Cr–Cr pairs at 3.99 Å and none of the Cr–Np pairs at 4.13 Å", "energy_meV_per_magnetic_atom": -52}, {"order": "Cr opposed to Np (spins opposed in none of the Cr–Cr pairs at 3.99 Å and all of the Cr–Np pairs at 4.13 Å)", "energy_meV_per_magnetic_atom": -2.4}, {"order": "parallel spins", "energy_meV_per_magnetic_atom": 0}]}, "ground_state": {"method": "r²SCAN+U", "program": "dft", "energy_above_hull_meV_per_atom": 0}, "notes_on_the_results": {"notes": ["By their coarse meshes of k-points, the list's energies can be several meV off.", "Spins are opposed in all of the Cr–Cr pairs at 3.97 Å and in all of the Cr–Np pairs at 4.14 Å. The spins form alternating (001) layers, 2.2 to 2.5 Å apart. The pairs that O bridges at over 140° are Cr–O–Cr at 3.97 Å (180°), all opposed; and Cr–O–Np at 4.14 Å (178°), all opposed.", "This is the lowest state found from 12 collinear starts. The list's distances and energies, per Cr or Np atom, are from rougher runs with fewer k-points, on the structure relaxed from parallel spins. With the two compared states relaxed and with the full k-points, this state lies 58 meV per Cr or Np atom below parallel spins. The list leaves out further states, from −37 up."]}}